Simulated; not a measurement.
{"formula": "NbVPd", "space_group": "P-1", "property": "orbital make-up of the electronic states", "method": {"name": "r²SCAN, with Löwdin's projections of the states", "program": "our DFT code", "known_error": "In our tests on 61 crystals, our DFT code and VASP agreed within 0.05 eV on a centre and 1 point on a share nine times in ten, but another choice of orbitals often changes a share by 10 to 60% of itself, and typically moves a centre by 0.1 eV, or by 0.3 for an early metal's d and 0.7 for a metal's p."}, "notes": ["Our DFT code projects the states on free atoms' orbitals, made orthogonal by Löwdin's method, and our own script averages over energy, so counts and shares are approximate.", "A shell's centre is the mean energy of the middle 80% of its filled states, over all its element's atoms, and its marks are the means around their 10% and 90% points. Its count includes its share of the bonds, so a formally empty shell has one too.", "Energies are from the Fermi level, and states are counted down to −12 eV, or −17 for Nb 4d and V 3d. A shell may have gaps between its marks, so its centre is a mean and needn't be a level. Weight in a distant band can pull a mark far out, and the centre too.", "Densities of states are of both spins, and are converged to about 5%, except beside narrow peaks and in dips. Those at the Fermi level are averaged over about 0.1 eV, so beside a steep edge they take in its tail.", "The rest of the states lies in shells that aren't named, such as most elements' outer s, or in no orbital, as between the atoms. Most metals' empty p shells aren't projected on, so their neighbours' counts and shares take in part of that weight."], "structure": {"cell": {"a": 2.735, "b": 5.417, "c": 6.589, "alpha": 98.16, "beta": 100.23, "gamma": 102.99}, "sites": [["Nb", "2i", 0.1748, 0.0873, 0.3223], ["V", "2i", 0.1476, 0.5821, 0.3468], ["Pd", "2i", 0.4346, 0.7358, 0.0088]], "relaxed_in": "r²SCAN", "starting_structure": "a calculated one from the Alexandria database"}, "values": {"filled_shells": {"Nb 4d": {"electrons_per_atom": 4.3, "centre_eV": -2.08, "lower_mark_eV": -4.4, "upper_mark_eV": -0.5}, "V 3d": {"electrons_per_atom": 3.9, "centre_eV": -1.45, "lower_mark_eV": -3.6, "upper_mark_eV": -0.3}, "Pd 4d": {"electrons_per_atom": 9.2, "centre_eV": -3.56, "lower_mark_eV": -5.0, "upper_mark_eV": -1.5}}, "states_at_the_fermi_level_per_eV_per_atom": 0.87, "mean_states_per_eV_per_atom_in_ranges_from_the_fermi_level": {"−1.5 to 0 eV": 1.13, "−0.3 to 0 eV": 0.94, "0 to 0.3 eV": 0.78, "0 to 1.5 eV": 0.81}, "shares_at_the_fermi_level_percent": {"V 3d": 45, "Nb 4d": 29, "Pd 4d": 12, "the rest": 15}, "states_at_the_fermi_level_per_eV_per_atom_of_its_element": {"Nb 4d": 0.76, "V 3d": 1.16, "Pd 4d": 0.3}}, "ground_state": {"method": "r²SCAN", "program": "our DFT code", "energy_above_hull_meV_per_atom": 79, "magnetic_order": "none"}, "notes_on_the_results": {"notes": ["Within 1.5 eV of the Fermi level the density of states, per eV and atom and averaged over about 0.1 eV, is highest (1.32) at the lower end of that range. Within 1.5 eV of the Fermi level it is lowest (0.73) at +0.30 eV."]}, "run_times": {"this_property": ["Our DFT code, r²SCAN single point with density of states (6 atoms, 588 k-points, 3,575-point k-mesh for the density of states): 54 s on 16 vCPUs (AMD EPYC)."]}}